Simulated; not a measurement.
{"formula": "Ca3V2O8", "space_group": "C2/m", "property": "elastic stiffness", "method": {"name": "r²SCAN, from the stresses under small strains with the atoms relaxed, at 0 K", "program": "dft", "known_error": "In our tests of r²SCAN on semiconductors and insulators without moments, the bulk modulus was typically 6% from the measured one (167 crystals), and the shear modulus 4%, mostly too high (57)."}, "notes": ["The remaining notes are on the crystal's structure and ground state.", "In our tests on thirteen oxides of pentavalent V, the gap in r²SCAN was from 13% narrower than the measured one to 30% wider, and more often wider."], "caution": "Some of these results are doubtful; see the notes after them.", "structure": {"cell": {"a": 9.819, "b": 5.498, "c": 6.838, "beta": 114.37}, "sites": [["Ca", "2a", 0, 0, 0], ["Ca", "4i", 0.1763, 0, 0.5851], ["V", "4i", 0.3943, 0, 0.2079], ["O", "4i", 0.2577, 0, 0.3055], ["O", "4i", 0.3177, 0, 0.9387], ["O", "8j", -0.0013, 0.2407, 0.2947]], "relaxed_in": "r²SCAN", "starting_structure": "a calculated one from the Materials Project"}, "values": {"bulk_modulus_GPa": null, "shear_modulus_GPa": null, "young_modulus_GPa": null, "poisson_ratio": null, "elastically_stable": null, "elastic_constants_GPa": null, "density_g_per_cm3": 3.46}, "measured": ["Measured on Ca3(VO4)2 (II, trigonal, R3c): density 3.172 g/cm³.", "Measured on Ca3(VO4)2 (II, trigonal, R3c): density 3.177 g/cm³ (X-ray)."], "ground_state": {"method": "r²SCAN", "program": "dft", "energy_above_hull_meV_per_atom": 0, "magnetic_order": "none"}, "notes_on_the_results": {"notes": ["A strain of about 1% moves atoms by up to 0.38 Å, too far for the stresses to be taken as linear in it, so there are no reliable elastic constants. The crystal is very soft along that motion, or unstable. Atoms of the site O3, counting that element's sites in the structure's order, move furthest, one of them roughly along [1−10], under the strain ε₁ = −0.1%, ε₃ = +0.1%, ε₄ = −0.1%, ε₅ = −1.5%, ε₆ = +1.5% (x along a and y in the plane of a and b).", "A linear fit to the stresses all the same gives, in GPa, C₁₁ = 95.9, C₁₂ = 50.9, C₁₃ = 83.1, C₂₂ = 153, C₂₃ = 74.2, C₃₃ = 237, C₄₄ = −27.0, C₅₅ = −21.9, C₆₆ = 31.7, C₁₅ = −71.0, C₂₅ = −27.2, C₃₅ = 0.0, C₄₆ = 17.1 (atoms relaxed under strains of about 1%, x along a and y in the plane of a and b). By those the crystal would be mechanically unstable. These numbers may be far off, and don't count as results."]}, "run_times": {"this_property": ["r²SCAN relaxation in a fixed cell for the elastic constants, 8 runs (13 atoms, 120 k-points): from 13 s (6 steps) to 54 s (16 steps) on 16 vCPUs (AMD EPYC), summing to 3.4 min."]}}